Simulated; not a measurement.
{"formula": "LaY5P6", "space_group": "C2/m", "property": "optical response and colour of a metal", "method": {"name": "r²SCAN", "program": "dft", "known_error": "In our tests on 21 metals, its reflectance near 633 nm missed the measured one by 4 percentage points in the median, but by 19 to 28 in copper, TiN and AuAl₂, and in an earlier test by 38 in VN."}, "notes": ["The spectrum is that of independent particles, without local fields or spin–orbit coupling. The free electrons' damping isn't calculated, but taken as 0.1 eV. The transitions between bands are smeared by 0.1 eV, and their lifetimes, which would smooth peaks and dips, are left out.", "A reflectance is a flat surface's at normal incidence, and the colour is that of its mirror reflection in daylight. They and ε are means over polarisations. The film is free-standing and has that mean ε, and the sunlight is AM1.5G. The sphere is far smaller than the wavelength, and a value for a range is a mean over photon energy.", "r²SCAN misplaces the f levels of La, so the transitions from or to them are unreliable."], "caution": "Some of these results are doubtful; see the notes after them.", "structure": {"cell": {"a": 7.046, "b": 12.203, "c": 7.042, "beta": 109.5}, "sites": [["La", "2a", 0, 0, 0], ["Y", "2d", 0, 0.5, 0.5], ["Y", "4g", 0, 0.333, 0], ["Y", "4h", 0, 0.1656, 0.5], ["P", "4i", 0.2562, 0, 0.7457], ["P", "8j", 0.2446, 0.3295, 0.7453]], "relaxed_in": "r²SCAN", "starting_structure": "a calculated one from the Alexandria database"}, "values": {"unscreened_plasma_energy_of_free_electrons_eV": null, "polarisation_of_plasmon_and_onset": "none, as they are those of the mean ε", "lowest_plasmon_eV": null, "interband_onset_eV": null, "reflectance_percent": {"450 nm": 34, "550 nm": 34, "633 nm": 36, "650 nm": 36}, "permittivity_at_633_nm": {"ε1": 8.1, "ε2": 9.8}, "interband_ε2": {"0.5 eV": 0.29, "0.75 eV": 4.8, "1 eV": 9.1, "1.25 eV": 9.5, "1.5 eV": 9.8, "2 eV": 9.6, "3 eV": 8.8, "5 eV": 9.1}, "colour_CIELAB": {"L*": 65, "a*": 2, "b*": 0, "C*": 2}, "sunlight_absorbed_by_an_opaque_piece_percent": 64, "daylight_through_a_10_nm_film_percent": 43, "width_of_hyperbolic_range_eV": 0.0, "absorption_of_a_small_sphere_in_water_um2_per_um3": {"400 to 700 nm": 12, "700 to 1350 nm": 4.2}, "mean_interband_ε2_from_800_to_2500_nm": 7.2}, "ground_state": {"method": "r²SCAN", "program": "dft", "energy_above_hull_meV_per_atom": 16, "magnetic_order": "none"}, "notes_on_the_results": {"notes": ["In this method it is a semimetal, whose few free carriers depend on how the Fermi level is smeared. Their plasma energy comes out about 1.4 eV, which is too rough to count as a value, and the plasmon gets none either.", "Up to 8 eV, the mean ε₂ of the transitions between bands has local peaks of 11 at 1.7 eV and 9.6 at 4.3 eV. It is already over 1 at 0.3 eV, the lowest energy that is looked at, so no onset is given. But it falls under 1 higher up. Counting only energies below 5 eV, it stays there longest from 0.32 eV, and that stretch ends at 0.60 eV.", "The absorption of a small sphere of it in water has no strong, clear peak between 0.5 and 5 eV, but rises to 42 μm² per μm³ by 5 eV. The sphere's plasmon needs ε₁ near −3.5 and a small ε₂.", "From 6.31 eV to 6.36 eV, ε₁ is negative for one polarisation and positive for another. But to count as hyperbolic it has to be larger in size than ε₂ in both, and no such range is 0.05 eV wide. Within that stretch it comes nearest at 6.33 eV, where ε is −0.07 + 8.3i along b and 0.10 + 8.2i at 37° from a."]}, "run_times": {"this_property": ["r²SCAN single point with independent-particle optics (12 atoms, 6×6×6 k-mesh, 166 bands, k·p interpolation between the k-points): 52 s on 16 vCPUs (AMD EPYC)."]}}